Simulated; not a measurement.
{"formula": "C12H18Cl4N4Zn", "space_group": "P-1", "property": "effective masses", "method": {"name": "r²SCAN+rVV10 without spin–orbit coupling or phonons, as the bare bands' conductivity masses, averaged over each edge's carriers at 300 K", "program": "The DFT code and BoltzTraP2 26.3.1"}, "notes": ["A carrier's mass is the harmonic mean over directions.", "The distance to the next band is the least at one k-point, among the states within 0.1 eV of the edge.", "A density-of-states mass gives the effective density of states at 300 K, and can lie under the conductivity mass where a band isn't parabolic.", "Values are capped at 50 mₑ. A heavier mass is only rough, and the interpolation's noise can make it far too light.", "Coordinates of k are in the reciprocal axes of the conventional cell.", "The remaining notes are on the crystal's structure and ground state.", "In a crystal of molecules, the gap in r²SCAN+rVV10 was typically 35 to 45% narrower than by G₀W₀ in our tests."], "values": {"electron_mass_mₑ": 9.6, "electron_masses_by_direction_mₑ": {"at 20° from [1−10]": 5.2, "at 22° from a": 8.2, "normal to the ab plane": "over 50"}, "electron_density_of_states_mass_mₑ": 6.5, "effective_density_of_conduction_states_at_300_K_per_cm3": 4.1e+20, "conduction_bottom_at": "zone-boundary point k = (0.5, 0, 0)", "distance_to_the_next_conduction_band_eV": 0.09, "hole_mass_mₑ": 14, "hole_masses_by_direction_mₑ": {"at 4° from a": 7.5, "at 4° from b": 12, "normal to the ab plane": "over 50"}, "hole_density_of_states_mass_mₑ": 6.5, "effective_density_of_valence_states_at_300_K_per_cm3": 4.1e+20, "valence_top_at": "zone-boundary point k = (0, 0.5, 0)", "distance_to_the_next_valence_band_eV": 0.07}, "structure": {"cell": {"a": 7.335, "b": 7.912, "c": 15.226, "alpha": 79.97, "beta": 80.13, "gamma": 89.25}, "sites": [["N", "2i", 0.1155, 0.3006, 0.003], ["N", "2i", 0.166, 0.7429, 0.9002], ["N", "2i", 0.3199, 0.6587, 0.354], ["N", "2i", 0.3186, 0.4142, 0.4628], ["H", "2i", 0.0544, 0.9136, 0.1729], ["H", "2i", 0.0549, 0.6304, 0.648], ["H", "2i", 0.1112, 0.6966, 0.8522], ["H", "2i", 0.1337, 0.7933, 0.492], ["H", "2i", 0.1613, 0.3526, 0.0527], ["H", "2i", 0.1402, 0.3234, 0.6825], ["H", "2i", 0.2755, 0.1927, 0.8028], ["H", "2i", 0.2654, 0.8876, 0.0314], ["H", "2i", 0.2918, 0.8031, 0.8824], ["H", "2i", 0.2696, 0.7774, 0.3356], ["H", "2i", 0.277, 0.0702, 0.5134], ["H", "2i", 0.2953, 0.0723, 0.6277], ["H", "2i", 0.3719, 0.5899, 0.3056], ["H", "2i", 0.394, 0.3575, 0.4123], ["H", "2i", 0.4252, 0.4989, 0.8964], ["H", "2i", 0.4737, 0.3334, 0.9836], ["H", "2i", 0.4878, 0.1337, 0.5402], ["H", "2i", 0.5228, 0.3056, 0.8691], ["Zn", "2i", 0.313, 0.2049, 0.242], ["C", "2i", 0.0054, 0.8523, 0.1226], ["C", "2i", 0.0615, 0.7604, 0.9789], ["C", "2i", 0.1248, 0.8381, 0.0444], ["C", "2i", 0.1294, 0.5687, 0.5948], ["C", "2i", 0.178, 0.2085, 0.8626], ["C", "2i", 0.1734, 0.661, 0.5087], ["C", "2i", 0.1782, 0.396, 0.6149], ["C", "2i", 0.2375, 0.2863, 0.9266], ["C", "2i", 0.2703, 0.5801, 0.4399], ["C", "2i", 0.2749, 0.3192, 0.5475], ["C", "2i", 0.3372, 0.1386, 0.5584], ["C", "2i", 0.4257, 0.3599, 0.9186], ["Cl", "2i", 0.1173, 0.0389, 0.3521], ["Cl", "2i", 0.1561, 0.4379, 0.1853], ["Cl", "2i", 0.4311, 0.0585, 0.1315], ["Cl", "2i", 0.4406, 0.6971, 0.7075]], "relaxed_in": "r²SCAN+rVV10", "starting_structure": "a measured one from the Crystallography Open Database"}, "ground_state": {"method": "r²SCAN+rVV10", "program": "dft", "energy_above_hull_meV_per_atom": 135, "magnetic_order": "none"}, "notes_on_the_results": {"notes": ["Electrons, whose edge lies at the zone-boundary point k = (0.5, 0, 0): 5.25 mₑ at 20° from [1−10], 8.15 at 22° from a and 7500 normal to the ab plane, with a harmonic mean of 9.57. Their density-of-states mass, with all bands and valleys, is 6.49 mₑ. At the edge's own wavevector, the next band lies 0.31 eV higher. Among the states within 0.1 eV of the edge, that vertical distance falls to about 0.09 eV.", "Holes, whose edge lies at the zone-boundary point k = (0, 0.5, 0): 7.49 mₑ at 4° from a, 12.1 at 4° from b and 3500 normal to the ab plane, with a harmonic mean of 13.8. Their density-of-states mass, with all bands and valleys, is 6.45 mₑ. At the edge's own wavevector, the next band lies 0.20 eV lower. Among the states within 0.1 eV of the edge, that vertical distance falls to about 0.07 eV.", "The remaining notes are on the crystal's structure and ground state.", "Its volume ends 7% smaller than in the measured structure from which it began. The calculation leaves out thermal and zero-point expansion."], "on_the_method": {"known_error": "We have no test on crystals of molecules or on bands as narrow as its electrons' and holes', whose masses depend strongly on the functional, and whose real carriers often hop as small polarons."}}, "run_times": {"this_property": ["r²SCAN+rVV10 single point with band energies, 4 runs (78 atoms, 12 k-points): from 34 s (bands at 42 k-points) to 2.8 min (bands at 320 k-points) on 16 vCPUs, summing to 5.9 min.", "BoltzTraP2, band interpolation and Boltzmann transport (78 atoms, 8 bands, 134 irreducible k-points): 2 s on 4 vCPUs (AMD EPYC).", "Together these used 94 vCPU-minutes."]}}